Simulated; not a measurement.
{"film": "amorphous In–Zn oxide (In:Zn = 1:2)", "defect": "an oxygen vacancy", "method": "Plane-wave PAW DFT in VASP 6.6.1, with the potentials In_d, Ga_d_GW, Zn, O and H, at 450 eV, in a periodic amorphous cell of about 72 metal atoms, made self-consistent at the one k-point (¼, ¼, ¼). Each run begins with a rough one in PBEsol, which in a charged cell gives a BRMIX warning, as it starts from neutral atoms. Every run is a single point at a structure that r²SCAN relaxed in our DFT code, in a cell that a learned potential had quenched. A defect's structure is a minimum from a search about one site. It needn't be the lowest there, nor its charge the stable one. The cell has one defect for about 100 O, and a uniform background cancels any charge. Its O are matched to the perfect film's by the least movement, which also names any vacant site, and a distance from the defect is from the nearest of that site and its H. r²SCAN and LAK are meta-GGAs, and HSE06 is a screened hybrid. A quadrupole coupling, as NMR sees it, is C_Q = eQV_zz/h, where V_zz is the largest principal value in size of the electric field gradient at the nucleus, with the atoms at rest and no spin. η is that tensor's asymmetry, from 0 to 1, and near 1 the sign of C_Q means little. Q is 2.85783 for ²H, −25.58 for ¹⁷O, 772 for ¹¹⁵In, 107 for ⁷¹Ga and 122 for ⁶⁷Zn, in mb (Pyykkö, Mol. Phys. 116, 1328, 2018), the last good to 8%. The cores are frozen, so their polarisation is left out. The atoms described are any H, any hydroxyl's O, the nearest metal to any H on metal and, where electrons are trapped, the nearby metal or pair of metals whose spheres gain most s electrons in r²SCAN. Beside an H, those must also match the metals that hold the electrons in our DFT code. If that leaves no O or no metal, the most changed one is added, which is that within 4 Å whose 1s level the defect moves most, up or down. In, Ga and Zn count as bonded to O within 2.65, 2.35 and 2.5 Å, and to H within 2.45, 2.2 and 2.25, and H to O within 1.3.", "film's_making": "The film is modelled by 7 cubic, periodic and stoichiometric cells of 156 atoms, with no surface and no hydrogen of their own. A learned potential cooled each from a melt, at 10 K/ps from 1,900 to 700 K, at no pressure. 1 more of this film's cells was dropped for beginning to crystallise. r²SCAN relaxed the cells to zero pressure, though a cube keeps a shear stress of about 1 GPa, and aged them: it put a vacancy (neutral, and +2) or a proton at each O, or a hydride beside each metal atom, relaxed, undid that and relaxed again, and kept any form that was over 0.04 eV lower with no O–O or metal–metal bond. A wider search can still find lower ones. A sputtered or ALD film isn't made so, and its structure may differ.", "known_errors": "Against PySCF's r²SCAN with all electrons in 11 small molecules, the gradients at In, Ga and Zn were on average 10 to 12% too small with the usual potentials, and 2 to 4% with semicore ones, which free the next s and p shells. With either they were about 4% too small at O, and 3% too large at H. In four cells of amorphous InGaZnO₄, semicore potentials raised In's by 10%, Ga's by 9% and Zn's by 4%. No value here is corrected for that. In five defects' cells with the usual potentials, a cutoff of 600 eV or four k-points moved an element's in r²SCAN by under 1% on average. No larger cell was tried, and no second code has repeated a film.", "lab_check": "Against seven measured couplings of Zn, Ga and O in crystalline oxides and hydroxides, r²SCAN's median miss was 20%, which misses our bar of 15%, LAK's 20% and HSE06's 18%. r²SCAN's were 20 to 26% too small at three Ga, 43% at the one Zn, and up to 17% too large at three O. With semicore potentials, which we tried afterwards, its median miss was 18%. We found none at In or H, or in a film.", "series": "Quadrupole couplings: oxygen vacancies in amorphous In–Zn oxide (In:Zn = 1:2)", "cell": {"name": "cell 2, site 96", "atoms_with_no_defect": "In24 Zn48 O84", "side_Å": 12.53, "film's_density_g/cm³": 6.17}, "charge": "0", "metals_about_the_vacant_site_in_the_perfect_film": "In2Zn2", "atoms_within_4_Å_of_the_defect_or_described_below,_by_their_numbers_in_this_cell,_xyz_in_Å": "the vacant site: 0.00 0.00 0.00; In 18: -0.58 -1.06 -0.86; Zn 41: -1.31 0.23 1.35; O 85: 0.15 1.64 1.77; In 3: 0.66 2.50 -0.01; O 140: -0.74 0.57 -2.47; O 134: 1.88 -0.84 1.78; Zn 33: 0.10 -1.89 2.29; Zn 42: 2.98 -0.19 0.02; O 152: -2.90 1.12 0.48; O 104: 0.25 -2.20 -2.41; O 122: 1.42 2.34 -1.92; O 125: 2.87 1.66 0.59; O 74: -1.36 3.05 -0.78; O 97: 2.86 -0.64 -1.79; In 15: -2.67 1.44 -1.72; O 118: -1.75 -3.04 -0.67; In 10: 2.12 1.18 2.63; O 124: -1.83 0.09 3.15; Zn 53: 2.20 0.81 -2.89; O 139: -1.91 -2.55 2.08; Zn 59: -2.38 2.93 1.05; O 109: 0.63 -3.60 1.43; O 92: -3.31 -0.52 -2.11", "about_this_form": ["A wider search in r²SCAN has since found a lower form at this site and charge."], "nuclei": [{"nucleus": "¹⁷O of atom 92", "is": "the most changed O within 4 Å", "neighbours_(and_how_many_O_each_metal_has)": "Zn at 1.92 Å (4 O), Zn at 1.95 Å (4 O), In at 2.09 Å (6 O)", "from_the_defect_Å": 3.96, "in_the_perfect_film": "Zn at 2.01 Å (4 O), Zn at 2.03 Å (4 O), In at 2.21 Å (6 O), In at 2.23 Å (5 O)", "moved_from_there_Å": 0.22, "in_the_perfect_film_in_r²SCAN": {"C_Q_MHz": 6.34, "η": 0.45}, "C_Q_MHz": {"r²SCAN": 5.47, "LAK": 5.16, "HSE06": 5.71}, "η": {"r²SCAN": 0.74, "LAK": 0.76, "HSE06": 0.73}}, {"nucleus": "¹¹⁵In of atom 18", "is": "a metal with a share of the trapped electrons", "neighbours": "O at 2.09, 2.30 and 2.31 Å; nearest metal Zn at 2.66 Å", "from_the_defect_Å": 1.48, "in_the_perfect_film": "O at 2.06, 2.08, 2.17, 2.20 and 2.23 Å; nearest metal Zn at 2.90 Å", "moved_from_there_Å": 0.74, "s_electrons_gained_in_r²SCAN": 0.2, "in_the_perfect_film_in_r²SCAN": {"C_Q_MHz": -113, "η": 0.56}, "C_Q_MHz": {"r²SCAN": -459, "LAK": -469, "HSE06": -485}, "η": {"r²SCAN": 0.8, "LAK": 0.75, "HSE06": 0.78}}], "other_atoms_within_4_Å": {"columns": "the atom (and its neighbours), its distance from the defect in Å, C_Q in MHz in the perfect film in r²SCAN, the same here in r²SCAN, LAK and HSE06, and η here in r²SCAN", "rows": ["Zn 41 (3 O, was 4 O) 1.90 -28.9 -20.6 -21.3 -21.8 0.60", "O 85 (In3Zn) 2.42 2.23 2.52 2.38 2.65 0.95", "In 3 (5 O, was 6 O) 2.59 -219 -263 -262 -277 0.83", "O 140 (In4) 2.64 4.49 3.28 3.10 3.51 0.22", "O 134 (In2Zn2) 2.72 -2.20 2.12 1.91 2.30 0.85", "Zn 33 (4 O) 2.98 26.0 17.0 17.3 17.2 0.70", "Zn 42 (4 O) 2.98 -20.8 25.8 26.1 -26.7 1.00", "O 152 (InZn3) 3.14 -2.28 -2.03 -1.98 -2.09 0.16", "O 104 (In2Zn2) 3.27 -3.90 -3.16 -2.97 -3.25 0.77", "O 122 (In2Zn2) 3.34 1.96 2.23 2.05 2.41 0.44", "O 125 (In2Zn2) 3.37 -3.01 2.49 2.44 2.48 0.86", "O 74 (In3Zn2) 3.43 -1.40 -1.51 -1.51 -1.53 0.48", "O 97 (InZn2) 3.44 4.78 3.50 3.24 3.68 0.88", "In 15 (6 O) 3.49 106 118 117 124 0.92", "O 118 (In2Zn2) 3.57 -3.08 -2.60 -2.49 -2.73 0.58", "In 10 (6 O) 3.58 143 122 119 129 0.81", "O 124 (Zn3) 3.64 4.59 4.62 4.41 4.78 0.35", "Zn 53 (4 O) 3.73 17.9 17.6 17.8 17.9 0.28", "O 139 (In2Zn2) 3.81 1.03 -0.90 -0.93 0.92 0.98", "Zn 59 (4 O) 3.92 33.4 33.0 33.6 33.4 0.47", "O 109 (InZn3) 3.92 -2.99 -2.82 -2.76 -2.85 0.57"]}, "run_times": ["r²SCAN ground state, with core levels and field gradients, in VASP, 2 runs (155 to 156 atoms): 489 to 508 s each on 16 vCPUs (AMD EPYC, Intel Xeon).", "LAK ground state, with core levels and field gradients, in VASP (155 atoms): 862 s on 16 vCPUs (AMD EPYC).", "HSE06 ground state, with core levels and field gradients, in VASP (155 atoms): 2,198 s on 16 vCPUs (Intel Xeon)."]}